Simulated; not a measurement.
{"property": "adsorption energy", "adsorbate": "Zr(OiPr)4", "adsorbate_name": "tetraisopropoxozirconium", "adsorbate_formula": "C12H28O4Zr", "surface": "α-cristobalite SiO₂(101) with 4.9 single silanols per nm²", "series": ["Adsorption of compounds of Zr on α-cristobalite SiO₂(101) with 4.9 single silanols per nm², changing the ligands", "Adsorption of Zr(OiPr)4 on the metals, nitrides and oxides that meet in selective deposition, changing the surface"], "definition": "The energy of the slab with one adsorbate, less those of the relaxed clean slab and the free adsorbate, so that a negative one means binding. It has no zero-point, thermal or spin–orbit term.", "method": "Plane-wave PAW DFT, with a dipole correction and Gaussian smearing of 0.01 eV, extrapolated to none. r²SCAN+rVV10 relaxed the slabs at a cutoff of 570 eV with the Γ point. rev-vdW-DF2, RPBE-D3, HSE06-D3 and ωB97M-V are self-consistent single points on those structures, at 510 eV (570 for ωB97M-V). D3 is the dftd3 library's, with zero damping for RPBE and Becke–Johnson damping for HSE06. The free adsorbate is in a box, at Γ, relaxed from a conformer that the learned potential OrbMol chose. The DFT code's cutoffs are the middle of a smooth edge, and its single points have its search for lower electronic states. The slab's runs have no spin, and that with the adsorbate was tested for a magnetic state.", "slab": "The slab was cut from the bulk crystal, with two sheets of tetrahedra. Its lowest layers are held at the bulk's places, and their cut bonds are capped with H. Its top was annealed with the learned potential PET-MAD-S 1.6, and r²SCAN+rVV10 then chose among several forms. Its cell has 64 O, 32 Si and 16 H, and one adsorbate on one side, which is 0.61 per nm².", "search": "The learned potential PET-MAD with D3 and another learned potential proposed poses from 240 starts and 48 further moves. DFT took a few steps in 10 trials, and went on to relax 5. The search was for the whole molecule, and didn't look for its reactions, whose products may lie much lower. Starts were put in contact, so a barrier may lie between the gas and a structure here.", "known_errors": "Against 14 measured energies of small molecules on hydroxylated silica, r²SCAN+rVV10 failed our check. It missed them by 0.51 eV on average (95% of their mean), mostly binding too strongly, and changes between like cases by 0.30 eV (326%). The other methods' errors in the energies were 83% in rev-vdW-DF2, 78% in RPBE-D3, 101% in HSE06-D3 and 93% in ωB97M-V. All but one of those cases set a powder against the best site of a small patch of glass, which has deep hollows and strained Si. They leave out additions across a Si–O bond, by a rule made after the first results. On quartz, the one crystal, r²SCAN+rVV10's error was 5%. None of those adsorbates had Zr. In 76 adsorptions of molecules on silicon and, less often, its oxide and nitride, mostly weak ones, the mean differences from our values corrected to CCSD(T) were 8% (0.05 eV) for r²SCAN+rVV10, 10% for rev-vdW-DF2, 12% for ωB97M-V, 15% for RPBE-D3 and 17% for HSE06-D3. In 70 random cases, two searches that were at least as thorough as this one differed by over 0.05 eV in five (by up to 1.2 eV, or about 50%), and in a sixth only one of them found a minimum with the molecule whole. So a lower structure is missed in a few per cent or more. In 25 cases, 1.3 to 2 times the area moved the energy by 0.02 eV on average (1%), and 0.19 at most. In 27 cases on nine crystalline faces, a slab half as thick again moved it by 0.01 eV on average (1%) and 0.08 at most, but on rutile TiO₂(110) the thickness moved it by up to 0.3 eV (12%).", "notes": ["The energies count from a single molecule, but its vapour can be largely dimers or larger clusters, from which it would bind less strongly."], "adsorption_energy_eV": {"r²SCAN+rVV10": -1.68, "rev-vdW-DF2": -1.41, "RPBE-D3": -1.37, "HSE06-D3": -1.62, "ωB97M-V": -1.67}, "agreement": "The 5 functionals agree on the sign. They span 0.31 eV, or 18% of r²SCAN+rVV10's value.", "lower_product_from_another_start": {"about": "So in r²SCAN+rVV10 the whole adsorbate is at best metastable. The barrier to this wasn't calculated and may be high, and other products may lie lower.", "binding": "It has become C12H29O4Zr (with H from the slab, bonded to the surface's O). Within the slab 1 O–H bond opened.", "energy_from_the_same_zero_eV": {"r²SCAN+rVV10": -2.12, "rev-vdW-DF2": -1.78, "RPBE-D3": -1.68, "HSE06-D3": -2.0, "ωB97M-V": -2.17}}, "log10_of_the_desorption_rate_per_s": {"about": "Only an estimate, which takes the binding energy for the barrier. Its prefactor of 1e16 per second is assumed, and could be off by two or three powers of ten. Each 0.1 eV of error in the energy is about another, and r²SCAN+rVV10 mostly binds too strongly, so the true rate is probably higher, and may lie outside the range. A reaction may come first.", "150 °C": {"r²SCAN+rVV10": -4, "range_over_the_functionals": [-4, 0]}, "300 °C": {"r²SCAN+rVV10": 1, "range_over_the_functionals": [1, 4]}}, "in_r²SCAN+rVV10": {"geometry": {"about": "A bond here is a distance within 0.4 Å of the sum of two covalent radii, or 0.3 Å with H.", "binding": "Its Zr is bonded to 1 O of the surface. It accepts 2 hydrogen bonds.", "bonds_to_the_surface": {"adsorbate Zr (which had bonds to 4 O) to surface O (which had bonds to 1 H and 1 Si)": {"ang": [2.42], "bond_index_ICOBI": [0.2]}}, "hydrogen_bonds_ang": [{"surface O–H···O": 1.64}, {"surface O–H···O": 1.96}], "height_of_its_lowest_C_over_the_outermost_O_ang": 1.19, "its_most_changed_bonds_free_and_adsorbed_ang": {"Zr–O": [[1.936, 2.024], [1.941, 2.006], [1.935, 1.943], [1.937, 1.931]], "C–O": [[1.404, 1.432], [1.405, 1.43], [1.405, 1.413], [1.405, 1.406]]}, "largest_move_in_the_slab_but_for_H_ang": {"O": 0.25}, "shortest_distance_to_its_periodic_images_ang": 4.53}, "parts_of_the_energy_eV": {"straining_the_slab": 0.24, "straining_the_adsorbate": 0.43, "between_its_periodic_images_without_the_slab": -0.02, "joining_the_two_in_those_shapes": -2.33}, "rVV10's_term_within_the_whole_eV": -0.76, "bader_charges_e": {"net_on_the_adsorbate's_atoms": 0.06, "at_its_closest_bonds_before_and_after": {"adsorbate Zr (which had bonds to 4 O)": [2.62, 2.62], "surface O (which had bonds to 1 H and 1 Si)": [-1.45, -1.47]}}, "dipole_of_the_free_adsorbate_debye": 0.69, "shift_of_the_vacuum_level_on_adsorption_eV": -0.33, "other_relaxed_structures": [{"binding": "Its Zr is bonded to 1 O of the surface. It accepts 2 hydrogen bonds.", "closest_bonds": ["adsorbate Zr (which had bonds to 4 O) to surface O (which had bonds to 1 H and 1 Si), 2.43 Å"], "energy_from_the_same_zero_eV": -1.65}], "structure": {"about": "In Å, from the slab's nearest atom, with z along the outward normal.", "cell_ang": [[12.857, 0.0, 0.0], [-2.052, 12.692, 0.0], [0.0, 0.0, 32.0]], "adsorbate": ["Zr 2.23 1.16 1.76", "C 1.75 -2.08 2.77", "C 0.56 -1.47 2.05", "C -0.13 -2.49 1.16", "O 1.00 -0.37 1.25", "H 2.47 -2.46 2.04", "H 1.43 -2.91 3.41", "H 2.24 -1.34 3.41", "H -0.16 -1.08 2.79", "H -0.50 -3.33 1.75", "H -0.98 -2.05 0.63", "H 0.58 -2.87 0.42", "C 3.96 3.95 1.34", "C 2.55 4.13 0.79", "C 1.80 5.21 1.55", "O 1.82 2.90 0.85", "H 4.50 3.18 0.79", "H 4.52 4.88 1.25", "H 3.92 3.67 2.39", "H 2.62 4.41 -0.27", "H 2.32 6.16 1.46", "H 0.79 5.34 1.16", "H 1.73 4.94 2.61", "C 6.25 0.70 1.11", "C 5.18 -0.16 1.75", "C 5.69 -0.90 2.98", "O 4.07 0.63 2.11", "H 6.57 1.48 1.81", "H 7.12 0.10 0.84", "H 5.87 1.18 0.21", "H 4.85 -0.91 1.01", "H 6.03 -0.19 3.73", "H 4.90 -1.51 3.42", "H 6.52 -1.55 2.71", "C 3.06 1.25 5.49", "C 1.66 1.57 4.97", "C 0.61 0.64 5.56", "O 1.64 1.48 3.57", "H 3.79 1.91 5.03", "H 3.32 0.22 5.23", "H 3.10 1.36 6.57", "H 1.41 2.60 5.24", "H 0.85 -0.40 5.31", "H 0.57 0.74 6.64", "H -0.38 0.88 5.15"], "nearest_atoms_of_the_slab": ["H 0.00 0.00 0.00", "H 0.08 3.39 0.08", "H 4.20 -2.71 -0.43", "O 2.98 0.52 -0.46", "H 2.87 -0.44 -0.52", "O -0.69 3.82 -0.34", "O 3.26 5.70 -2.44", "O -0.57 0.35 -0.73", "O 0.73 5.56 -1.75", "O 4.45 2.32 -1.75", "O 6.55 -2.61 -0.42", "O 5.04 6.76 -0.75", "H 5.95 6.73 -0.43", "O -0.95 -4.03 -1.75", "O 3.30 -2.71 -0.78", "O 8.17 -0.90 -1.75", "O 0.22 -1.67 -2.31", "O 1.87 2.17 -2.20", "O 6.97 2.48 -2.44", "Si 0.09 -3.23 -2.70", "O 1.57 -3.85 -2.46", "Si 1.79 6.32 -2.70", "O 5.58 -1.01 -2.19", "Si -0.50 4.50 -1.78", "Si -0.67 -0.31 -2.19", "Si 6.90 -1.88 -1.84", "Si 4.81 6.06 -2.21", "Si 3.19 1.32 -1.88"]}}, "orbital_levels_from_the_vacuum_eV": {"about": "A thin slab's edges differ from a thick crystal's, and may be those of either face. An empty level within 1.2 eV of the vacuum is left out.", "r²SCAN+rVV10": {"clean_slab_over_the_whole_zone": {"highest_filled": -8.31, "lowest_empty": -1.59}, "free_adsorbate": {"highest_filled": -6.17}, "with_the_adsorbate_on_the_mesh": {"highest_filled": -6.18, "lowest_empty": -1.25, "shares_of_those_on_the_adsorbate": [0.99, 0.13]}}, "HSE06": {"clean_slab_over_the_whole_zone": {"highest_filled": -9.17, "lowest_empty": -1.4}, "free_adsorbate": {"highest_filled": -6.96}, "with_the_adsorbate_on_the_mesh": {"highest_filled": -6.96, "shares_of_those_on_the_adsorbate": [0.99]}}}, "runs_below": "They are those on the slab with its adsorbate, and any that ran out of memory. The references' had like inputs, and are left out with their warnings. The first steps were stopped after six on purpose, which the DFT code can call a failure.", "run_times": ["relaxations with a learned potential, and not DFT (157 atoms): 60 s on one shared H100.", "search for poses with the learned potential PET-MAD-S 1.6.0 and D3 (157 atoms): 3,151 s on 16 vCPUs (AMD EPYC).", "r²SCAN+rVV10 first steps from several poses in the DFT code, 3 runs (157 atoms): 203 to 673 s each on 8 vCPUs (AMD EPYC).", "r²SCAN+rVV10 relaxation, 5 runs (157 atoms): 65 to 474 s each on 8 vCPUs (AMD EPYC).", "run in the DFT code that needed more memory, 3 runs: 214 to 221 s each on 8 vCPUs (AMD EPYC).", "r²SCAN+rVV10 single point, 3 runs (157 atoms): 86 to 225 s each on 16 vCPUs (AMD EPYC, Intel Xeon).", "rev-vdW-DF2 and RPBE single points, 2 runs (157 atoms): 36 to 67 s each on 8 vCPUs (AMD EPYC).", "HSE06 single point, 2 runs (157 atoms): 14 to 21 s each on one H200.", "ωB97M-V single point, 2 runs (157 atoms): 23 to 25 s each on one H200."]}